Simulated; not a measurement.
{"material": "amorphous La₀.₈Be₀.₂O₁.₀₂N₀.₂₅ on monolayer WS₂", "family": "amorphous insulators on monolayer channels", "design": {"channel": "WS2", "host": "La", "guest": "Be", "share": 0.2, "nitrogen": 0.2}, "what": "one periodic stack of amorphous La₀.₈Be₀.₂O₁.₀₂N₀.₂₅ and monolayer WS₂, with two interfaces", "formula": "Be10La39W12H8N13O53S24", "method": "A stack is periodic, with one perfect trigonal prismatic sheet of 12 formula units between the two faces of a film of the insulator. The film was melted and quenched alone by the learned potential PET-MAD, with every mass set to 25 u, and four hydrogens on each face, which extra anions balance (two H₂O in an oxide). Restraints kept it within 21 Å, the anions apart, and each hydrogen on an anion near its face. That potential, with D3's dispersion, laid the sheet on the film and set the stack's height. Then r²SCAN+rVV10 relaxed its atoms for up to about eight steps at Γ, and r²SCAN at one other k-point lined up the sheet and the film's middle by the potentials at their atoms. The insulator's edges are medians over 6 cells of the glass alone, which PET-MAD quenched and r²SCAN relaxed. They are from PBE0 with 1/ε∞ of exact exchange, in one snapshot of PET-MAD's zero-point and 300 K vibrations. The sheet is cut from the 2H crystal, as r²SCAN+rVV10 relaxes that. Its edges are the free sheet's in HSE06, each moved as spin–orbit coupling moves r²SCAN's. The code is our DFT code, but for the crystal, the spin–orbit shifts and the glass's ε∞, which are VASP's.", "check_against_measurements": {"summary": "This method failed its check, against 20 barriers for holes by photoemission on MoS₂ and WS₂ of one or more layers. A change of insulator was 1.31 eV off (root mean square), where 0.5 was allowed and predicting no change gives 1.28. The values were 1.0 eV off, and the worst, one each of TiO₂ and ZnO, 2.5 eV. Three changes of channel on silica were 0.95 eV off, against 0.57. Six conduction edges by internal photoemission were from 0.4 eV too low to 1.4 eV too high. These figures are from before hydrogen was tethered to the anions in the melt. The channel's gap, which the barrier for electrons subtracts, is unchecked, as are the density, the permittivity and the bonds.", "properties": {}}, "caveats": ["The barriers rest on the dipoles of the film's faces, which the potential and the assumed amount of hydrogen set, and the standard errors leave that out. The potential feels no long-range field, and nothing keeps a film unpolarised. So a stack's barriers are for the film's middle, between faces whose own can differ by 2 eV. An insulator that is grown on a sheet may meet it quite differently, and its screening of the sheet's gap isn't included.", "A stack has a gap if r²SCAN gives it over 0.3 eV at its one k-point. The others are averaged in, and the mean is unsound if they are the majority.", "By our own rule, a cell is partly crystallised if its cations' strongest Bragg peak is over half a perfect crystal's. Glassy ones have 0.15 to 0.4 of it, and some lie between.", "The hybrid's gaps of these glasses can miss those of real films by about 2 eV either way. Silica's is 9.9 eV against a measured 8.9 (Afanas'ev and Stesmans, 2000).", "The quick quench leaves defects in some films, such as molecules of water, or silicon with under four anions."], "this_stack": {"electron_barrier_ev": null, "hole_barrier_ev": null, "r2scan_gap_at_one_k_point_ev": 0.05}, "mean_of_all_stacks": {"electron_barrier_ev": null, "hole_barrier_ev": null, "percent_with_a_gap": 6.25}, "partly_crystallised": false, "strongest_bragg_peak_of_the_cations": 0.277, "closest_pair_across_without_hydrogen": {"atoms": "S–O", "angstrom": 2.68}, "hydrogens_on_no_anion": 0, "oxygens_with_two_or_more_hydrogens": 0, "quench_ps": 15.6, "structure_from_learned_potential": {"lattice_angstrom": [[10.97, 0.0, 0.0], [-5.485, 9.5, 0.0], [0.0, 0.0, 26.283]], "sites_fractional": [["W", 0.1471, 0.6483, 0.0663], ["S", 0.8145, 0.3158, 0.0064], ["S", 0.8127, 0.3163, 0.1258], ["W", 0.3123, 0.982, 0.067], ["S", 0.9816, 0.6497, 0.0066], ["S", 0.98, 0.6482, 0.1259], ["W", 0.1438, 0.1449, 0.0667], ["S", 0.816, 0.8185, 0.0069], ["S", 0.8123, 0.8142, 0.1258], ["W", 0.314, 0.4837, 0.0653], ["S", 0.9791, 0.1495, 0.0083], ["S", 0.9796, 0.1502, 0.1266], ["W", 0.4809, 0.816, 0.0652], ["S", 0.1466, 0.4825, 0.0062], ["S", 0.1496, 0.4831, 0.126], ["W", 0.4818, 0.3148, 0.0654], ["S", 0.1464, 0.9817, 0.0067], ["S", 0.1459, 0.9814, 0.1271], ["W", 0.6466, 0.6494, 0.0649], ["S", 0.3111, 0.3118, 0.0078], ["S", 0.313, 0.3129, 0.1228], ["W", 0.8131, 0.9826, 0.0672], ["S", 0.4804, 0.6493, 0.0051], ["S", 0.4818, 0.6513, 0.1236], ["W", 0.6467, 0.1489, 0.0659], ["S", 0.3127, 0.8164, 0.007], ["S", 0.3149, 0.8153, 0.1259], ["W", 0.8133, 0.4827, 0.0656], ["S", 0.4776, 0.1454, 0.0069], ["S", 0.4805, 0.1495, 0.1256], ["W", 0.9814, 0.8159, 0.0666], ["S", 0.6469, 0.4825, 0.0053], ["S", 0.6461, 0.4836, 0.1243], ["W", 0.9809, 0.3175, 0.0666], ["S", 0.6485, 0.9826, 0.0063], ["S", 0.6448, 0.9821, 0.1253], ["O", 0.1039, 0.9691, 0.8724], ["N", 0.5986, 0.2658, 0.8941], ["O", 0.375, 0.9935, 0.5273], ["La", 0.1927, 0.4549, 0.359], ["La", 0.6761, 0.5997, 0.519], ["N", 0.9314, 0.569, 0.663], ["O", 0.4208, 0.0084, 0.8514], ["Be", 0.8062, 0.3178, 0.5548], ["O", 0.106, 0.4058, 0.4413], ["La", 0.1216, 0.8757, 0.5111], ["N", 0.7478, 0.4236, 0.5421], ["La", 0.4056, 0.8015, 0.5058], ["O", 0.0339, 0.2759, 0.8854], ["N", 0.3068, 0.9474, 0.2767], ["O", 0.7593, 0.2381, 0.2845], ["N", 0.4176, 0.0348, 0.6988], ["Be", 0.5059, 0.6503, 0.4395], ["La", 0.5507, 0.0446, 0.2563], ["La", 0.34, 0.9322, 0.3679], ["La", 0.0199, 0.0773, 0.3946], ["La", 0.951, 0.4891, 0.4691], ["O", 0.4222, 0.585, 0.392], ["La", 0.8673, 0.7259, 0.397], ["O", 0.4449, 0.6119, 0.494], ["La", 0.3496, 0.7946, 0.7193], ["O", 0.731, 0.2829, 0.4445], ["O", 0.6899, 0.1661, 0.5687], ["N", 0.5295, 0.3271, 0.2422], ["N", 0.8143, 0.9011, 0.7121], ["N", 0.7025, 0.6347, 0.6097], ["La", 0.5573, 0.1592, 0.7694], ["O", 0.9561, 0.342, 0.5459], ["Be", 0.5036, 0.468, 0.2505], ["Be", 0.796, 0.9737, 0.6606], ["O", 0.9282, 0.5454, 0.3794], ["La", 0.312, 0.1785, 0.2858], ["La", 0.9032, 0.5259, 0.7557], ["La", 0.4728, 0.3726, 0.3897], ["O", 0.6671, 0.6249, 0.2494], ["O", 0.0061, 0.5387, 0.8435], ["La", 0.1079, 0.5559, 0.5983], ["La", 0.7203, 0.1481, 0.3787], ["O", 0.4761, 0.3778, 0.4809], ["Be", 0.6355, 0.8574, 0.715], ["N", 0.8682, 0.8872, 0.3371], ["O", 0.2368, 0.25, 0.3686], ["O", 0.7208, 0.566, 0.7849], ["La", 0.9212, 0.7866, 0.6519], ["O", 0.0967, 0.9235, 0.5977], ["Be", 0.033, 0.629, 0.3382], ["N", 0.8143, 0.2796, 0.7768], ["O", 0.1894, 0.3616, 0.7593], ["La", 0.4816, 0.0043, 0.6135], ["La", 0.5104, 0.6832, 0.6172], ["La", 0.1608, 0.7811, 0.8495], ["O", 0.359, 0.3959, 0.8968], ["La", 0.2165, 0.4741, 0.8404], ["O", 0.6137, 0.8655, 0.5525], ["O", 0.6719, 0.5551, 0.3531], ["O", 0.6667, 0.7535, 0.4365], ["La", 0.8482, 0.3097, 0.8697], ["La", 0.9468, 0.1825, 0.7454], ["O", 0.4034, 0.6909, 0.2642], ["La", 0.8637, 0.8233, 0.7898], ["La", 0.9307, 0.861, 0.2601], ["O", 0.4649, 0.5795, 0.8184], ["O", 0.1904, 0.6786, 0.3407], ["Be", 0.6768, 0.9011, 0.4414], ["N", 0.4955, 0.184, 0.3529], ["O", 0.6763, 0.0586, 0.8814], ["O", 0.126, 0.9184, 0.4159], ["La", 0.9616, 0.2182, 0.2596], ["La", 0.6953, 0.4254, 0.631], ["O", 0.499, 0.6835, 0.7055], ["La", 0.5547, 0.2224, 0.5004], ["O", 0.313, 0.6904, 0.8962], ["O", 0.4416, 0.2924, 0.81], ["Be", 0.5608, 0.099, 0.8829], ["O", 0.8208, 0.0362, 0.4481], ["La", 0.582, 0.7325, 0.323], ["O", 0.2673, 0.4432, 0.5914], ["O", 0.5729, 0.9171, 0.7603], ["O", 0.9278, 0.0683, 0.6268], ["La", 0.53, 0.8276, 0.8424], ["O", 0.3326, 0.7527, 0.6237], ["O", 0.1611, 0.448, 0.265], ["La", 0.1815, 0.1631, 0.606], ["La", 0.8369, 0.0738, 0.5417], ["O", 0.9744, 0.6554, 0.2868], ["O", 0.4114, 0.4617, 0.2995], ["Be", 0.4409, 0.1831, 0.6773], ["O", 0.5408, 0.3219, 0.7071], ["O", 0.112, 0.1447, 0.5261], ["O", 0.421, 0.2047, 0.6197], ["O", 0.0408, 0.7719, 0.7732], ["O", 0.9283, 0.0551, 0.8109], ["O", 0.0839, 0.0968, 0.2558], ["O", 0.5436, 0.9196, 0.435], ["O", 0.4044, 0.489, 0.21], ["O", 0.5603, 0.945, 0.3286], ["O", 0.8944, 0.6988, 0.484], ["La", 0.4441, 0.4574, 0.7455], ["La", 0.6057, 0.5113, 0.8626], ["N", 0.7335, 0.7816, 0.8729], ["La", 0.7406, 0.4411, 0.2959], ["O", 0.7583, 0.958, 0.2408], ["La", 0.2413, 0.3911, 0.5033], ["O", 0.6369, 0.9324, 0.6579], ["La", 0.9355, 0.034, 0.8948], ["Be", 0.3329, 0.5206, 0.2582], ["O", 0.2874, 0.7091, 0.7987], ["N", 0.1497, 0.6698, 0.5204], ["O", 0.964, 0.2255, 0.3464], ["La", 0.2071, 0.7045, 0.2506], ["La", 0.3312, 0.1625, 0.8784], ["H", 0.5481, 0.3269, 0.2042], ["H", 0.3459, 0.4061, 0.1901], ["H", 0.7291, 0.93, 0.2061], ["H", 0.66, 0.6437, 0.2139], ["H", 0.3366, 0.4006, 0.932], ["H", 0.6329, 0.2905, 0.9308], ["H", 0.3169, 0.6845, 0.9327], ["H", 0.715, 0.7695, 0.9115]]}, "structure_after_r2scan": {"lattice_angstrom": [[10.97, 0.0, 0.0], [-5.485, 9.5, 0.0], [0.0, 0.0, 26.283]], "sites_fractional": [["W", 0.0915, 0.6479, 0.068], ["S", 0.7618, 0.3166, 0.0082], ["S", 0.7596, 0.316, 0.1284], ["W", 0.257, 0.9816, 0.0683], ["S", 0.9264, 0.6481, 0.0078], ["S", 0.9263, 0.6478, 0.1284], ["W", 0.0909, 0.1443, 0.0687], ["S", 0.7619, 0.8166, 0.0089], ["S", 0.7607, 0.8141, 0.127], ["W", 0.2608, 0.4853, 0.0684], ["S", 0.926, 0.1497, 0.0093], ["S", 0.9267, 0.1504, 0.1277], ["W", 0.4256, 0.8136, 0.067], ["S", 0.0931, 0.4826, 0.0081], ["S", 0.0936, 0.4833, 0.1284], ["W", 0.427, 0.3151, 0.0682], ["S", 0.0929, 0.9818, 0.0079], ["S", 0.0928, 0.9807, 0.1291], ["W", 0.5915, 0.6487, 0.0677], ["S", 0.2572, 0.3137, 0.0103], ["S", 0.258, 0.3137, 0.1269], ["W", 0.759, 0.9826, 0.0682], ["S", 0.4266, 0.6475, 0.0077], ["S", 0.4274, 0.6515, 0.1272], ["W", 0.5948, 0.1507, 0.0677], ["S", 0.2581, 0.8158, 0.0082], ["S", 0.2603, 0.8154, 0.1274], ["W", 0.7609, 0.4818, 0.0679], ["S", 0.425, 0.1479, 0.0085], ["S", 0.4265, 0.1482, 0.1278], ["W", 0.9303, 0.8155, 0.0682], ["S", 0.5935, 0.4819, 0.0081], ["S", 0.5939, 0.4834, 0.1271], ["W", 0.9264, 0.318, 0.0684], ["S", 0.593, 0.9825, 0.008], ["S", 0.5909, 0.9812, 0.1267], ["O", 0.1102, 0.963, 0.8736], ["N", 0.5971, 0.2566, 0.8927], ["O", 0.3994, 0.9854, 0.512], ["La", 0.2059, 0.4588, 0.3602], ["La", 0.7308, 0.61, 0.5203], ["N", 0.953, 0.5603, 0.6625], ["O", 0.429, 0.0082, 0.8469], ["Be", 0.8286, 0.3245, 0.5591], ["O", 0.1112, 0.3579, 0.4395], ["La", 0.1523, 0.8826, 0.5052], ["N", 0.7789, 0.4331, 0.5428], ["La", 0.4276, 0.7944, 0.4894], ["O", 0.037, 0.2645, 0.8872], ["N", 0.3238, 0.9611, 0.2781], ["O", 0.7627, 0.2279, 0.2762], ["N", 0.4388, 0.0347, 0.6932], ["Be", 0.5353, 0.6252, 0.4546], ["La", 0.5631, 0.0075, 0.2515], ["La", 0.3529, 0.9442, 0.3666], ["La", 0.0486, 0.099, 0.4008], ["La", 0.9709, 0.4733, 0.4697], ["O", 0.4175, 0.5694, 0.4152], ["La", 0.8944, 0.7251, 0.3928], ["O", 0.4988, 0.6224, 0.5122], ["La", 0.3779, 0.796, 0.7165], ["O", 0.7519, 0.2429, 0.4579], ["O", 0.7107, 0.1851, 0.5802], ["N", 0.5373, 0.3643, 0.252], ["N", 0.8409, 0.8966, 0.709], ["N", 0.7338, 0.6414, 0.6098], ["La", 0.559, 0.1699, 0.7648], ["O", 0.9727, 0.338, 0.5476], ["Be", 0.5204, 0.5083, 0.2577], ["Be", 0.8174, 0.9599, 0.6554], ["O", 0.9396, 0.5103, 0.3771], ["La", 0.3148, 0.1757, 0.2815], ["La", 0.9411, 0.5244, 0.7549], ["La", 0.4888, 0.3774, 0.3881], ["O", 0.6699, 0.6659, 0.2522], ["O", 0.0326, 0.5315, 0.8447], ["La", 0.1312, 0.5508, 0.5978], ["La", 0.7372, 0.1453, 0.38], ["O", 0.5184, 0.3995, 0.476], ["Be", 0.6571, 0.8437, 0.7103], ["N", 0.8613, 0.8927, 0.3428], ["O", 0.2577, 0.2539, 0.359], ["O", 0.7536, 0.5556, 0.7852], ["La", 0.9534, 0.7866, 0.6512], ["O", 0.1187, 0.9123, 0.5902], ["Be", 0.0457, 0.6197, 0.3412], ["N", 0.8147, 0.2743, 0.7781], ["O", 0.1775, 0.3551, 0.7601], ["La", 0.4934, 0.9912, 0.606], ["La", 0.5298, 0.6816, 0.6097], ["La", 0.182, 0.7811, 0.8476], ["O", 0.3694, 0.3917, 0.8987], ["La", 0.226, 0.472, 0.8414], ["O", 0.6064, 0.8922, 0.55], ["O", 0.6871, 0.5558, 0.3511], ["O", 0.691, 0.7275, 0.4385], ["La", 0.8535, 0.3021, 0.8674], ["La", 0.9327, 0.1604, 0.7459], ["O", 0.417, 0.7356, 0.2526], ["La", 0.8784, 0.8115, 0.7873], ["La", 0.9205, 0.8658, 0.2659], ["O", 0.4719, 0.5708, 0.8133], ["O", 0.2065, 0.6868, 0.3442], ["Be", 0.7182, 0.8837, 0.4403], ["N", 0.5339, 0.1955, 0.3635], ["O", 0.6799, 0.0512, 0.8844], ["O", 0.1431, 0.9321, 0.4099], ["La", 0.9787, 0.2343, 0.259], ["La", 0.7118, 0.424, 0.6335], ["O", 0.5194, 0.6738, 0.7017], ["La", 0.5719, 0.2297, 0.5043], ["O", 0.3353, 0.6985, 0.8958], ["O", 0.4389, 0.2882, 0.8043], ["Be", 0.5649, 0.093, 0.881], ["O", 0.8533, 0.0137, 0.456], ["La", 0.5933, 0.7456, 0.3419], ["O", 0.2758, 0.4244, 0.5913], ["O", 0.6031, 0.9086, 0.7568], ["O", 0.9405, 0.0462, 0.6181], ["La", 0.5514, 0.8264, 0.8385], ["O", 0.3463, 0.739, 0.627], ["O", 0.1761, 0.4792, 0.2643], ["La", 0.1972, 0.1572, 0.6004], ["La", 0.8407, 0.0805, 0.5414], ["O", 0.9818, 0.6703, 0.2971], ["O", 0.4252, 0.5208, 0.3046], ["Be", 0.4498, 0.175, 0.6678], ["O", 0.5231, 0.3153, 0.6989], ["O", 0.168, 0.1506, 0.5175], ["O", 0.4373, 0.1915, 0.609], ["O", 0.0632, 0.7711, 0.7722], ["O", 0.912, 0.0337, 0.813], ["O", 0.0915, 0.1019, 0.2516], ["O", 0.5919, 0.899, 0.4218], ["O", 0.4156, 0.5107, 0.2119], ["O", 0.569, 0.9482, 0.3284], ["O", 0.9398, 0.6906, 0.4756], ["La", 0.4235, 0.4447, 0.7382], ["La", 0.6112, 0.5023, 0.8555], ["N", 0.7416, 0.7683, 0.8722], ["La", 0.7535, 0.4305, 0.2987], ["O", 0.7815, 0.9838, 0.2328], ["La", 0.2763, 0.4006, 0.5015], ["O", 0.6594, 0.9189, 0.6541], ["La", 0.9342, 0.0213, 0.8956], ["Be", 0.3497, 0.5642, 0.2577], ["O", 0.3045, 0.7074, 0.7966], ["N", 0.1844, 0.6533, 0.5142], ["O", 0.981, 0.2343, 0.3439], ["La", 0.2043, 0.7195, 0.2521], ["La", 0.3329, 0.1587, 0.8728], ["H", 0.5646, 0.3561, 0.2151], ["H", 0.3542, 0.4146, 0.2021], ["H", 0.7724, 0.9566, 0.1974], ["H", 0.6427, 0.7015, 0.2234], ["H", 0.3342, 0.3883, 0.9325], ["H", 0.6367, 0.2906, 0.9285], ["H", 0.3486, 0.6961, 0.9319], ["H", 0.7303, 0.7454, 0.9106]]}, "definitions": "The barrier for holes is the channel's valence edge less the insulator's, and that for electrons is the insulator's conduction edge less the channel's. By our own rule, the glass's valence edge passes over one filled level for every 20 anions, which in oxides usually puts it 0.2 to 0.7 eV under the highest, and with nitrogen can put it further. Its conduction edge passes over up to as many empty levels that are spread over fewer than ten atoms.", "notes_on_the_results": {"why_null": "Most of this design's stacks have no gap, so charge can cross their interfaces and pin the line-up. The mean barriers are left null, as are those of each stack with no gap."}, "run_times": ["r²SCAN and HSE06 on the channel in our DFT code, 2 runs (3 to 12 atoms): 22 to 28 s each on 16 vCPUs (AMD EPYC, Intel Xeon).", "melt, quench and vibrations of the glass with PET-MAD, 6 runs (100 atoms): 1,671 to 2,107 s each on 4 vCPUs (AMD EPYC).", "r²SCAN relaxation of the glass in our DFT code, 6 runs (100 atoms): 109 to 633 s each on 16 vCPUs (AMD EPYC).", "levels of the glass in our DFT code, once with HSE06 and twice with dielectric-dependent PBE0, 6 runs (100 atoms): 277 to 577 s each on 16 vCPUs (AMD EPYC).", "melt and quench of the film with PET-MAD, 16 runs (123 atoms): 926 to 7,064 s each on 4 vCPUs (AMD EPYC, Intel Xeon).", "relaxation of the sheet on the film with PET-MAD and D3, 16 runs (159 atoms): 321 to 2,666 s each on 4 vCPUs (AMD EPYC, Intel Xeon).", "r²SCAN+rVV10 relaxation of the stack in our DFT code, 16 runs (159 atoms): 98 to 328 s each on 16 vCPUs (AMD EPYC, Intel Xeon)."]}